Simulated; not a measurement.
{"formula": "Rb(H2SeO3)(HSeO3)", "space_group": "P2_12_12_1", "property": "an insulator's quasiparticle gap, as photoemission measures it", "method": {"name": "a repeat of G₀W₀, starting from the crystal as relaxed in r²SCAN", "program": "VASP 6.6.1", "settings": {"start": "r²SCAN"}, "as_run": ["G₀W₀ was repeated only on a coarser k-mesh and with the smaller bases, with no estimate of the repeat's own error. The corrections for finer meshes and for the largest basis are our DFT code's in both results, and are unchecked."], "by_quantity": ["band gap, least direct gap: G₀W₀ from r²SCAN"], "the_first_calculation_in_general": "One step of many-body perturbation theory corrects a starting functional's band edges for screened exchange and correlation. Excitons, phonons and spin–orbit coupling, which usually lower absorption edges, are left out. Started from r²SCAN it averaged 0.1 eV above 24 simple solids' measured gaps, and started from HSE06 0.3, scattering by 0.2. From r²SCAN, shallow filled d levels left gaps too narrow, by 1.4 eV in CuCl and 0.5 in ZnO, probably partly because our basis is incomplete. Our DFT code calculates the quasiparticle levels. Our own scripts extrapolate them in plane waves and k-points, interpolate the corrections onto the crystal's denser bands, and for heavy atoms may estimate spin–orbit coupling from its effect in r²SCAN."}, "caution": "Some of these results are doubtful; see the notes after them.", "values": {"band_gap_by_G₀W₀_from_r²SCAN_in_eV": 7.12, "least_direct_gap_by_G₀W₀_from_r²SCAN_in_eV": 7.23, "excess_of_the_least_direct_gap_over_the_band_gap_by_G₀W₀_from_r²SCAN_in_eV": 0.12}, "structure": {"cell": {"a": 5.941, "b": 6.268, "c": 17.84}, "sites": [["Rb", "4a", 0.016, 0.0224, 0.3341], ["H", "4a", 0.0269, 0.2485, 0.7174], ["H", "4a", 0.1502, 0.0416, 0.1375], ["H", "4a", 0.2275, 0.7041, 0.5158], ["Se", "4a", 0.0215, 0.9171, 0.9945], ["Se", "4a", 0.0378, 0.4476, 0.8557], ["O", "4a", 0.0276, 0.4461, 0.4129], ["O", "4a", 0.055, 0.72, 0.8311], ["O", "4a", 0.1742, 0.3234, 0.7879], ["O", "4a", 0.2053, 0.5654, 0.5444], ["O", "4a", 0.2389, 0.9025, 0.6773], ["O", "4a", 0.2437, 0.0721, 0.9769]], "relaxed_in": "r²SCAN", "starting_structure": "a measured one from the Crystallography Open Database"}, "notes_on_the_results": {"notes": ["VASP repeated G₀W₀ from r²SCAN on the ground state's structure, with its own PAW files, on 2 k-points. A band edge lies off that mesh, so the two codes are taken to differ there as they do on it. VASP also repeated the runs that extrapolate the basis, up to a cutoff of 165 eV in the screening, on a coarse mesh. The corrections for finer meshes and higher cutoffs are our DFT code's.", "Band gap by G₀W₀: 7.12 eV with VASP's runs in place of those of our DFT code, against 7.12 from our DFT code alone. The least direct gap is 7.23 eV, against 7.24.", "G₀W₀ was repeated only on a coarser k-mesh and with the smaller bases, with no estimate of the repeat's own error. The corrections for finer meshes and for the largest basis are our DFT code's in both results, and are unchecked."]}, "run_times": {"this_calculation": ["VASP, G₀W₀@r²SCAN quasiparticle energies with their ground state, 3 runs (48 atoms, 2 k-points): from 26 min (1,800 bands, 105 eV screening cutoff) to 88 min (3,360 bands, 165 eV screening cutoff) on 60 vCPUs, summing to 2.8 h."]}}